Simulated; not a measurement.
{"formula": "TlTaOI4", "space_group": "C2", "property": "relaxed structure and formation energy", "method": {"name": "r²SCAN+rVV10", "program": "our DFT code", "known_error": "On layered crystals in our tests, it missed measured formation enthalpies by 0.08 eV per atom and volumes by 1.9% on average. Its competing phases and elements may have used any of our builds. Put on one zero, their energies agreed within 0.13 meV per atom in nine of ten, but about one magnetic run in fifty ended in another state."}, "notes": ["The values with spin–orbit coupling rest on a further run, with no atom moved. All the others leave it out. In our tests on six compounds, our DFT code and VASP differed by 0.01 eV per atom on average in the coupling's effect on the formation energy.", "The hull is built from a list of measured and predicted phases of these elements, in the same method. Most of those were relaxed by a learned potential and then loosely by DFT, which in a few left the potential's cell as it was.", "In our tests the cohesive energies of 22 transition metals missed by 0.4 eV per atom on average, and a compound carries its elements' errors in proportion.", "Without spin–orbit coupling, which lowers free atoms of Tl, Pb, Bi and Po, the cohesive energy is too high.", "A label such as I1 counts that element's sites, in the structure's order.", "Our list of phases has no other structure of this formula, so none was compared.", "With spin–orbit coupling a gap in r²SCAN+rVV10 is usually too narrow, so it needn't be nearer the real one than the gap without."], "caution": "Some of these results are doubtful; see the notes after them.", "values": {"formation_energy_eV_per_atom": -1.111, "energy_above_hull_meV_per_atom": 0, "cohesive_energy_eV_per_atom": 3.88, "band_gap_eV": 0.94, "gap_is_direct": false, "least_direct_gap_eV": 1.22, "density_g_per_cm3": 6.75, "volume_Å3_per_atom": 31.92, "magnetic_order": "none", "formation_energy_with_spin_orbit_eV_per_atom": -1.08, "band_gap_with_spin_orbit_eV": 0.68, "least_direct_gap_with_spin_orbit_eV": 0.95, "dimensions_of_bonding": 2, "is_polar": true, "nearest_neighbours_Å": {"Ta–O": 1.86, "Ta–I": 2.77, "Tl–I": 3.49}, "neighbours": {"Tl": "8 I at 3.49 to 3.55 Å [TlI₈ cube]", "Ta": "2 O at 1.86 and 2.07 Å (180° apart) and 4 I (2 at 2.77 and 2 at 2.78 Å) [TaO₂I₄ octahedron, uneven bonds]", "O": "2 Ta at 1.86 and 2.07 Å (180° apart)", "I1": "1 Ta at 2.77 Å and 2 Tl at 3.49 and 3.50 Å", "I2": "1 Ta at 2.78 Å and 2 Tl at 3.54 and 3.55 Å"}, "shortest_distances_of_other_pairs_Å": {"Tl–Tl": 3.92, "Ta–Ta": 3.92}, "lowest_mixture_of_other_formulas": [{"formula": "TaI5", "space_group": "Pnma", "share_of_atoms": 0.429, "formation_energy_eV_per_atom": -0.528, "structure_is_from": "the Materials Project"}, {"formula": "TlI", "space_group": "Cmcm", "share_of_atoms": 0.286, "formation_energy_eV_per_atom": -0.724, "structure_is_from": "the Materials Project"}, {"formula": "TaO2I", "space_group": "Cmcm", "share_of_atoms": 0.286, "formation_energy_eV_per_atom": -2.373, "structure_is_by_analogy": true}], "energy_above_that_mixture_meV_per_atom": 0}, "structure": {"cell": {"a": 14.495, "b": 3.924, "c": 8.207, "beta": 106.79}, "sites": [["Tl", "2a", 0, 0, 0], ["Ta", "2b", 0, 0.5295, 0.5], ["O", "2b", 0, 0.0026, 0.5], ["I", "4c", 0.1405, 0.497, 0.3327], ["I", "4c", 0.1439, 0.4977, 0.8088]], "relaxed_in": "r²SCAN+rVV10", "before_relaxation": {"source": "a calculated one, made by putting other elements into a structure from the Materials Project or the Crystallography Open Database and relaxing it with the learned potential PET-OMat", "space_group": "C2", "cell": {"a": 15.984, "b": 4.025, "c": 8.398, "beta": 105.09}, "sites": [["Tl", "2a", 0, 0, 0], ["Ta", "2b", 0, 0.5513, 0.5], ["O", "2b", 0, 0.0056, 0.5], ["I", "4c", 0.1279, 0.4992, 0.3306], ["I", "4c", 0.1286, 0.4978, 0.7958]]}}, "notes_on_the_results": {"notes": ["DFT reaches this structure both by itself and after a learned potential has taken the relaxation's first steps. No distortion of lower symmetry was looked for, except any that an order of spins or orbitals brings, so the crystal may be unstable against one.", "Through its 8 I, Tl shares faces with 2 Tl, and edges with 4 Ta. Through its 2 O and 4 I, Ta shares edges with 4 Tl, and corners with 2 Ta (Ta–O–Ta 180°).", "The strongest bonds, judged by their lengths, form layers, and the shortest contact between those is I–I at 4.05 Å.", "The formation energy is relative to hcp Tl, bcc Ta, O₂ molecules and solid I₂.", "No moments survive from a start with parallel spins.", "The band gap is indirect, from the zone-boundary point k = (0, 0, 0.5) to a point near k = (0, 0.52, 0). The least direct gap lies at the zone-boundary point k = (0, 0, 0.5). Here k is in the reciprocal axes of the conventional cell.", "At its size, the gap in r²SCAN+rVV10 is typically 20 to 40% too narrow, by our tests, and can be under half the real one."]}, "run_times": {"relaxation_and_ground_state": ["Our DFT code, r²SCAN+rVV10 single point, 5 runs (7 atoms): from 8 s (60 k-points) to 38 s (192 k-points) on 4 vCPUs (Intel Xeon), summing to 91 s.", "Our DFT code, r²SCAN+rVV10 relaxation, 3 runs (7 atoms): from 11 s (60 k-points, 6 steps) to 26 s (96 k-points, 8 steps) on 16 vCPUs (AMD EPYC), summing to 49 s.", "Our DFT code, r²SCAN+rVV10 relaxation, 2 runs (7 atoms): 10 s (25 k-points, 7 steps) and 14 s (36 k-points, 2 steps) on 4 vCPUs.", "Our DFT code, r²SCAN+rVV10 single point with band energies, 3 runs (7 atoms, 108 k-points): from 19 s (bands at 15 k-points) to 61 s (bands at 180 k-points) on 4 vCPUs, summing to 2.0 min.", "Our DFT code, r²SCAN+rVV10+SOC single point with band energies, 2 runs (7 atoms, 60 k-points): 33 s (bands at 11 k-points) and 40 s (with a search for the band edges over many further k-points) on 4 vCPUs.", "Together these used 33 vCPU-minutes."]}}